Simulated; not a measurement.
{"formula": "FePTe", "space_group": "P2_1/c", "property": "Bader charges", "method": {"name": "r²SCAN, with Bader's analysis of the density", "program": "our DFT code", "known_error": "In our tests on over 100 crystals, our DFT code's and VASP's mean charges of an element differed by 0.01 e in the median, and by about 0.3 e at most, in perchlorates, where our DFT code's match a calculation with all the electrons."}, "notes": ["A Bader charge is not an oxidation state: in a salt it's usually smaller, and in an alloy it also counts how the atoms share the space.", "Our own script averages the atoms' charges, and gives any maximum of the density on a bond between two like atoms of a non-metal or metalloid to those atoms.", "The values leave out spin–orbit coupling."], "caution": "The crystal's structure or ground state is in some doubt; see the notes after the results.", "values": {"mean_charges_e": {"Fe": 0.31, "P": -0.33, "Te": 0.02}, "mean_basin_volumes_Å3": {"Fe": 10.6, "P": 16.5, "Te": 22.6}}, "structure": {"cell": {"a": 6.048, "b": 5.938, "c": 6.032, "beta": 113.32}, "sites": [["Fe", "4e", 0.2044, 0.0172, 0.2041], ["P", "4e", 0.139, 0.1459, 0.8376], ["Te", "4e", 0.3437, 0.6246, 0.1398]], "relaxed_in": "r²SCAN", "starting_structure": "a calculated one from the Alexandria database"}, "ground_state": {"method": "r²SCAN", "program": "our DFT code", "energy_above_hull_meV_per_atom": 74, "magnetic_order": "none"}, "notes_on_the_results": {"notes": ["The remaining notes are on the crystal's structure and ground state.", "Without spin–orbit coupling, a narrow gap in r²SCAN of a compound of Sb, Te, Hg or Tl can be too wide as well as too narrow."]}, "run_times": {"this_property": ["Our DFT code, r²SCAN single point with Bader charges (12 atoms, 192 k-points): 58 s on 4 vCPUs (AMD EPYC)."]}}